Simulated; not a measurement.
{"material": "amorphous SiO₂/largely crystalline HfO₂ with an oxide layer of 50% Pm and 50% Zr, at 3.6×10¹⁴ cations/cm²", "family": "thinner and thicker dipole layers between amorphous silica and largely crystalline hafnia", "design": {"dopant": "Pm", "codopant": "Zr", "share": 50, "cations": 4}, "added_cations_1e14_per_cm2": {"Pm": 1.81, "Zr": 1.81}, "method": "Learned potentials made this structure. NEP89 quenched the two films, and PET-MAD relaxed them, and then, with every mass set to 25 u, melted the middle of the stack at 5000 K, held it at 3200 K for 4.5 ps, cooled it to 1400 K in 9 ps and then to 100 K, and relaxed it. r²SCAN in our DFT code at 500 eV (PAW, Γ point, dipole correction) then relaxed it for up to 12 steps, towards 0.12 eV/Å. Atoms tagged 0 stayed where the potentials put them, and those tagged 2 moved as one body. The undoped stacks' and crystalline oxides' values were calculated beforehand in our DFT code, with the same PAW files. A threshold shift is the vacuum step of a blank, which is the same stack with a layer of HfO₂, less this stack's. The learned potential is poor for open 4f shells, so it melted La in place of Pm, and only the DFT relaxation tells the two apart. There Pm is trivalent, with its 4f electrons held in the core, so their levels are left out of the gap. The blank's layer has as many cations as this one. What HSE06 adds to the blank is taken from a blank with eight. No cell was tested for whether bonds still join the silica to the hafnia.", "check_against_measurements": "At this dose the method failed its check. With La, Al and Y, mean shifts from the blank were 0.165 V off, where predicting no shift gives 0.166, though the three came out in the measured order. From the stack with no layer, which wasn't the check's zero, they were 0.05 V off. The measured values were interpolated or scaled from other doses, and the other elements and quantities are unchecked at this one. No measured shift was compared for Pm. No measured shift was compared for Zr.", "limits": "There is no silicon channel, gate metal or fixed charge, and the layer was put at the interface by hand. The potentials have no explicit long-range electrostatics. PET-MAD's energies favour large dipoles more than r²SCAN's do, so it probably exaggerates differences between layers. The slab's free faces can set its gap. The melt's height is fixed by an assumed volume for each oxide, which the added thickness mostly repeats.", "note": "This is one small glass. Its step scatters from glass to glass by 0.6 to 1.2 V, depending on the layer, so only the mean of many is a prediction. A state's shares are as our DFT code divides it among the atoms, and another division would give other shares.", "caution": "Some of these results are doubtful; see the notes after them.", "zero_of_the_shifts": "The blank only adds HfO₂ to HfO₂, which should shift nothing, yet its vacuum step lies 0.21 ± 0.05 V from that of the stack with no layer, for an unknown cause. So the zero of these shifts is unsure by about that much, and those from the blank were mostly more negative than the measured ones.", "threshold_shift_of_all_cells_V": {"mean": -0.258, "standard_error": 0.069, "cells": 127, "mean_from_the_stack_with_no_layer": -0.045}, "r2SCAN": {"vacuum_step_hafnia_less_silica_eV": -0.885, "slab_gap_eV": 3.58, "highest_filled_state_shares": {"Si": 0.0, "O": 0.96, "Hf": 0.04, "Zr": 0.0, "Pm": 0.0}, "lowest_empty_state_shares": {"Si": 0.0, "O": 0.41, "Hf": 0.54, "Zr": 0.01, "Pm": 0.04}, "threshold_shift_V": -0.296, "largest_force_left_eV_per_angstrom": 0.078, "dopants": {"Pm": {"effective_coordination_number": 5.51, "oxygen_bond_angstrom": 2.443, "share_of_its_oxygens_on_Si": 0.54, "share_of_its_oxygens_on_Hf": 0.69}, "Zr": {"effective_coordination_number": 4.71, "oxygen_bond_angstrom": 2.055, "share_of_its_oxygens_on_Si": 0.82, "share_of_its_oxygens_on_Hf": 0.27}}, "Si_O_Si_bridges": 39, "oxygens_on_one_Si": 18, "O_O_bonds": 0}, "structure_from_the_learned_potentials": {"cell_angstrom": [10.5, 10.5, 28.0], "elements": "Si O O O O O O O O O Si Si O Si O O O O O Si O O Si Si Si O O Si O O O O O Si Si Si Si O O O Si O Si O O Si O Si O O O O O O O Si Si O O Si O Si Si O O Si O O O O O Si Hf Hf O Hf Hf O O O Hf O Hf O O O O O O O O O O O Hf Hf O O O O O O O O O O O Hf O O O Hf O Hf Hf O Hf O O Hf O Hf Hf O O Hf O O Hf O O Hf Hf O Hf O O O Hf O Hf O O Hf Zr Zr O Pm O O O O O Pm O", "tags": "01001000000011111010000110011010001111010101011010101011001001100001111011121212221222222221112211222112122112121211121212221112211121211112122111111111111", "positions_angstrom": [[1.001, 0.464, 6.254], [2.578, 7.104, 10.64], [0.733, 9.462, 5.627], [10.414, 1.648, 5.912], [0.521, 7.945, 12.274], [9.079, 9.995, 8.591], [3.467, 5.588, 7.466], [7.79, 6.24, 5.266], [2.524, 7.428, 5.64], [0.857, 7.606, 7.578], [3.625, 1.691, 6.717], [9.263, 5.832, 5.848], [2.714, 4.154, 16.125], [5.052, 1.826, 16.056], [4.03, 2.366, 14.898], [6.453, 3.406, 11.764], [7.587, 5.563, 12.634], [1.061, 4.887, 7.815], [1.534, 1.7, 15.282], [0.24, 6.236, 8.208], [2.949, 3.075, 7.204], [9.174, 3.035, 7.945], [0.988, 7.881, 5.976], [7.766, 4.399, 11.531], [2.525, 2.955, 15.044], [4.939, 6.402, 5.317], [7.831, 2.153, 5.888], [1.598, 8.45, 11.189], [0.378, 6.17, 9.811], [4.55, 7.909, 7.398], [7.114, 0.824, 12.039], [6.599, 3.22, 7.945], [0.977, 0.293, 7.859], [2.572, 4.368, 8.078], [6.528, 1.98, 11.019], [0.092, 10.386, 9.198], [1.796, 5.663, 10.455], [7.472, 9.177, 10.514], [10.41, 6.859, 5.256], [5.824, 9.028, 12.563], [3.802, 6.824, 6.433], [7.798, 2.158, 10.007], [9.294, 2.764, 6.322], [7.907, 4.686, 9.908], [5.089, 1.95, 6.05], [7.244, 9.651, 12.06], [5.113, 1.645, 10.31], [7.906, 3.385, 8.922], [2.859, 9.171, 11.852], [3.947, 0.714, 7.951], [1.787, 3.625, 13.778], [9.305, 6.053, 7.472], [0.858, 9.109, 9.918], [6.349, 5.993, 7.428], [2.678, 4.514, 9.693], [1.536, 5.196, 13.43], [7.565, 9.588, 8.921], [6.233, 4.165, 5.491], [1.478, 5.034, 11.85], [6.339, 5.727, 5.821], [6.504, 0.295, 8.696], [4.971, 0.486, 9.154], [1.552, 0.067, 15.143], [2.498, 0.951, 5.806], [7.126, 8.416, 7.902], [6.422, 2.822, 6.358], [9.533, 4.225, 5.596], [9.016, 2.684, 17.767], [5.521, 7.168, 9.712], [0.097, 5.809, 13.883], [4.499, 9.646, 9.861], [5.906, 7.376, 8.133], [5.287, 4.723, 18.263], [8.927, 4.802, 17.886], [0.353, 10.18, 14.11], [8.779, 7.045, 22.316], [5.227, 8.646, 18.48], [1.775, 8.299, 20.731], [5.153, 6.727, 18.326], [1.778, 0.325, 20.926], [3.528, 9.711, 21.215], [5.278, 8.299, 20.733], [8.195, 2.3, 15.951], [0.031, 5.895, 22.739], [3.528, 3.088, 22.686], [8.778, 5.573, 20.929], [0.028, 8.335, 22.688], [5.276, 3.049, 20.73], [7.024, 3.087, 22.685], [7.027, 8.338, 22.691], [3.529, 0.648, 22.74], [3.548, 8.257, 16.582], [9.21, 2.841, 14.407], [10.126, 9.972, 18.906], [3.528, 4.46, 21.215], [0.028, 9.71, 21.217], [1.329, 10.229, 16.769], [5.108, 7.326, 14.755], [0.029, 3.087, 22.684], [7.027, 0.648, 22.744], [1.778, 3.05, 20.73], [8.363, 6.987, 14.712], [3.472, 4.23, 19.013], [3.529, 5.898, 22.742], [5.335, 5.27, 16.263], [8.777, 8.3, 20.733], [5.28, 0.324, 20.925], [1.45, 8.172, 17.348], [9.221, 0.629, 16.26], [5.277, 5.574, 20.926], [2.728, 6.088, 14.019], [7.028, 9.71, 21.219], [4.557, 0.389, 16.648], [1.78, 7.045, 22.313], [10.399, 1.075, 17.745], [7.091, 4.496, 18.987], [8.814, 8.353, 18.709], [8.777, 0.323, 20.93], [6.252, 8.677, 16.584], [5.279, 1.795, 22.313], [10.485, 4.762, 16.623], [8.778, 1.796, 22.315], [5.278, 7.045, 22.315], [7.026, 5.898, 22.739], [3.64, 9.738, 19.07], [4.657, 9.25, 15.278], [7.032, 9.373, 19.074], [0.029, 0.648, 22.74], [1.779, 1.797, 22.313], [6.46, 1.598, 15.328], [2.332, 6.314, 17.397], [3.612, 6.217, 15.782], [7.027, 4.461, 21.215], [0.004, 7.409, 18.402], [0.029, 4.461, 21.214], [9.118, 3.714, 12.128], [5.119, 2.757, 17.398], [10.479, 4.628, 19.141], [8.86, 4.872, 14.075], [1.781, 5.575, 20.923], [1.509, 4.479, 17.864], [3.524, 8.338, 22.685], [8.777, 3.049, 20.731], [6.814, 6.792, 15.95], [4.54, 8.246, 11.121], [10.02, 8.184, 13.961], [10.46, 0.954, 10.402], [3.489, 1.659, 18.882], [7.871, 4.548, 15.933], [8.546, 9.442, 12.98], [8.028, 6.781, 17.639], [0.618, 7.949, 15.625], [2.958, 10.002, 14.599], [9.754, 1.393, 12.479], [1.481, 2.35, 17.987]]}, "structure_after_r2SCAN": {"cell_angstrom": [10.5, 10.5, 28.0], "elements": "Si O O O O O O O O O Si Si O Si O O O O O Si O O Si Si Si O O Si O O O O O Si Si Si Si O O O Si O Si O O Si O Si O O O O O O O Si Si O O Si O Si Si O O Si O O O O O Si Hf Hf O Hf Hf O O O Hf O Hf O O O O O O O O O O O Hf Hf O O O O O O O O O O O Hf O O O Hf O Hf Hf O Hf O O Hf O Hf Hf O O Hf O O Hf O O Hf Hf O Hf O O O Hf O Hf O O Hf Zr Zr O Pm O O O O O Pm O", "tags": "01001000000011111010000110011010001111010101011010101011001001100001111011121212221222222221112211222112122112121211121212221112211121211112122111111111111", "positions_angstrom": [[1.001, 0.464, 6.254], [2.563, 7.091, 10.596], [0.733, 9.462, 5.627], [10.414, 1.648, 5.912], [0.5, 7.9, 12.24], [9.079, 9.995, 8.591], [3.467, 5.588, 7.466], [7.79, 6.24, 5.266], [2.524, 7.428, 5.64], [0.857, 7.606, 7.578], [3.625, 1.691, 6.717], [9.263, 5.832, 5.848], [2.582, 4.052, 16.119], [4.904, 1.693, 16.07], [3.927, 2.261, 14.888], [6.435, 3.406, 11.751], [7.636, 5.518, 12.643], [1.061, 4.887, 7.815], [1.434, 1.616, 15.253], [0.24, 6.236, 8.208], [2.949, 3.075, 7.204], [9.174, 3.035, 7.945], [0.988, 7.881, 5.976], [7.784, 4.356, 11.535], [2.43, 2.863, 15.019], [4.939, 6.402, 5.317], [7.831, 2.153, 5.888], [1.583, 8.425, 11.172], [0.363, 6.153, 9.811], [4.55, 7.909, 7.398], [7.092, 0.816, 12.026], [6.599, 3.22, 7.945], [0.977, 0.293, 7.859], [2.572, 4.368, 8.078], [6.506, 1.981, 11.008], [0.087, 10.379, 9.207], [1.793, 5.647, 10.438], [7.46, 9.17, 10.505], [10.41, 6.859, 5.256], [5.809, 8.991, 12.552], [3.802, 6.824, 6.433], [7.77, 2.151, 9.992], [9.294, 2.764, 6.322], [7.934, 4.674, 9.917], [5.089, 1.95, 6.05], [7.206, 9.64, 12.042], [5.092, 1.632, 10.309], [7.906, 3.385, 8.922], [2.853, 9.128, 11.844], [3.947, 0.714, 7.951], [1.734, 3.553, 13.742], [9.305, 6.053, 7.472], [0.874, 9.097, 9.89], [6.349, 5.993, 7.428], [2.684, 4.501, 9.686], [1.5, 5.129, 13.418], [7.565, 9.588, 8.921], [6.233, 4.165, 5.491], [1.51, 5.028, 11.839], [6.339, 5.727, 5.821], [6.504, 0.295, 8.696], [4.966, 0.469, 9.158], [1.431, -0.017, 15.121], [2.498, 0.951, 5.806], [7.126, 8.416, 7.902], [6.422, 2.822, 6.358], [9.533, 4.225, 5.596], [8.849, 2.556, 17.723], [5.528, 7.145, 9.705], [0.053, 5.728, 13.846], [4.498, 9.627, 9.857], [5.906, 7.376, 8.133], [5.061, 4.601, 18.287], [8.725, 4.682, 17.846], [0.245, 10.138, 14.06], [8.517, 6.862, 22.26], [4.942, 8.482, 18.437], [1.513, 8.117, 20.675], [4.734, 6.572, 18.36], [1.516, 0.142, 20.87], [3.266, 9.529, 21.159], [5.015, 8.117, 20.677], [8.076, 2.17, 15.904], [-0.231, 5.713, 22.683], [3.265, 2.906, 22.63], [8.516, 5.39, 20.874], [-0.234, 8.152, 22.632], [5.014, 2.866, 20.674], [6.762, 2.905, 22.63], [6.765, 8.155, 22.635], [3.267, 0.466, 22.684], [3.384, 8.148, 16.592], [9.144, 2.687, 14.386], [9.913, 9.813, 18.862], [3.266, 4.278, 21.159], [-0.234, 9.527, 21.162], [1.161, 10.131, 16.733], [4.971, 7.201, 14.729], [-0.234, 2.904, 22.628], [6.765, 0.465, 22.688], [1.516, 2.867, 20.674], [8.322, 6.925, 14.718], [3.225, 4.051, 18.98], [3.266, 5.715, 22.686], [5.208, 5.162, 16.311], [8.515, 8.117, 20.677], [5.018, 0.141, 20.87], [1.243, 8.066, 17.36], [9.06, 0.483, 16.234], [5.015, 5.392, 20.87], [2.654, 6.02, 14.066], [6.765, 9.528, 21.164], [4.416, 0.251, 16.655], [1.517, 6.862, 22.257], [10.228, 0.931, 17.724], [6.876, 4.341, 18.948], [8.54, 8.237, 18.65], [8.515, 0.141, 20.874], [6.079, 8.49, 16.584], [5.016, 1.612, 22.257], [10.291, 4.6, 16.563], [8.516, 1.613, 22.259], [5.015, 6.862, 22.26], [6.764, 5.716, 22.684], [3.371, 9.62, 19.013], [4.507, 9.116, 15.275], [6.762, 9.217, 19.037], [-0.234, 0.465, 22.684], [1.517, 1.614, 22.257], [6.321, 1.481, 15.359], [2.08, 6.201, 17.374], [3.48, 6.115, 15.849], [6.764, 4.278, 21.159], [-0.288, 7.269, 18.268], [-0.233, 4.278, 21.158], [9.092, 3.599, 12.142], [4.886, 2.615, 17.418], [10.266, 4.496, 19.087], [8.857, 4.74, 14.093], [1.518, 5.392, 20.867], [1.314, 4.326, 17.833], [3.262, 8.156, 22.629], [8.515, 2.867, 20.675], [6.694, 6.648, 15.849], [4.528, 8.204, 11.106], [9.95, 8.1, 13.92], [10.42, 0.903, 10.439], [3.326, 1.53, 18.829], [7.728, 4.432, 15.854], [8.519, 9.449, 12.949], [7.747, 6.618, 17.633], [0.519, 7.89, 15.576], [2.83, 9.893, 14.591], [9.658, 1.257, 12.497], [1.333, 2.189, 17.954]]}, "notes_on_the_results": {"known_limit": "Where our DFT code holds a lanthanide's 4f shell in the core, it uses pslibrary's PAW files with an added f projector. That projector was set by agreement with VASP, so a repeat in VASP isn't wholly independent. "}, "run_times": ["melt and quench of 2 cells with the learned potential PET-MAD, 64 runs (155 atoms): 2,363 to 4,359 s each on 4 vCPUs (AMD EPYC, Intel Xeon).", "r²SCAN relaxation in our DFT code, 127 runs (155 atoms): 109 to 729 s each on 16 vCPUs (AMD EPYC, Intel Xeon).", "HSE06 single point in our DFT code, 4 runs (155 atoms): 402 to 594 s each on 16 vCPUs (AMD EPYC)."]}